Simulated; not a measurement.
{"formula": "C11H9ClN4OS2", "space_group": "P-1", "property": "orbital make-up of the electronic states", "method": {"name": "r²SCAN+rVV10, with Löwdin's projections of the states", "program": "our DFT code", "known_error": "In our tests on 61 crystals, our DFT code and VASP agreed within 0.05 eV on a centre and 1 point on a share nine times in ten, but another choice of orbitals often changes a share by 10 to 60% of itself, and typically moves a centre by 0.1 eV, or by 0.3 for an early metal's d and 0.7 for a metal's p."}, "notes": ["Our DFT code projects the states on free atoms' orbitals, made orthogonal by Löwdin's method, and our own script averages over energy, so counts and shares are approximate.", "A shell's centre is the mean energy of the middle 80% of its filled states, over all its element's atoms, and its marks are the means around their 10% and 90% points. Its count includes its share of the bonds, so a formally empty shell has one too.", "Energies are from the valence-band top, and states are counted down to −12 eV. A shell may have gaps between its marks, so its centre is a mean and needn't be a level. Weight in a distant band can pull a mark far out, and the centre too.", "The shares of the highest filled and the lowest empty state are means over any states that are degenerate with them. Those within 0.3 eV can differ, since a flatter band nearby can outweigh that state.", "The rest of the states lies in shells that aren't named, such as most elements' outer s, or in no orbital, as between the atoms.", "The remaining notes are on the crystal's structure and ground state.", "In a crystal of molecules, the gap in r²SCAN+rVV10 was typically 35 to 45% narrower than by G₀W₀ in our tests."], "caution": "Some of these results are doubtful; see the notes after them.", "values": {"filled_shells": {"C 2p": {"electrons_per_atom": 2.7, "centre_eV": -5.25, "lower_mark_eV": -9.4, "upper_mark_eV": -1.3}, "H 1s": {"electrons_per_atom": 0.7, "centre_eV": -6.35, "lower_mark_eV": -10.2, "upper_mark_eV": -3.0}, "O 2p": {"electrons_per_atom": 4.6, "centre_eV": -3.78, "lower_mark_eV": -7.4, "upper_mark_eV": -1.1}, "N 2p": {"electrons_per_atom": 3.4, "centre_eV": -4.75, "lower_mark_eV": -10.4, "upper_mark_eV": -1.0}, "S 3p": {"electrons_per_atom": 3.8, "centre_eV": -3.6, "lower_mark_eV": -7.7, "upper_mark_eV": -0.6}, "Cl 3p": {"electrons_per_atom": 5.1, "centre_eV": -3.46, "lower_mark_eV": -6.6, "upper_mark_eV": -1.5}}, "shares_within_0.3_eV_of_the_valence_band_top_percent": {"C 2p": 47, "N 2p": 32, "S 3p": 8, "O 2p": 8, "Cl 3p": 3, "H 1s": 1, "the rest": 1}, "shares_within_0.3_eV_of_the_conduction_band_bottom_percent": {"C 2p": 66, "N 2p": 21, "O 2p": 5, "H 1s": 1, "S 3p": 1, "Cl 3p": 1, "the rest": 5}, "shares_of_the_highest_filled_state_percent": {"C 2p": 49, "N 2p": 33, "O 2p": 9, "S 3p": 4, "Cl 3p": 3, "H 1s": 1, "the rest": 1}, "shares_of_the_lowest_empty_state_percent": {"C 2p": 64, "N 2p": 24, "O 2p": 4, "H 1s": 2, "Cl 3p": 1, "the rest": 5}}, "structure": {"cell": {"a": 7.341, "b": 8.59, "c": 11.189, "alpha": 69.69, "beta": 87, "gamma": 75.88}, "sites": [["C", "2i", 0.1173, 0.3633, 0.38], ["C", "2i", 0.1299, 0.8079, 0.4886], ["C", "2i", 0.2042, 0.0793, 0.8051], ["C", "2i", 0.2016, 0.9377, 0.9136], ["C", "2i", 0.2478, 0.2228, 0.8154], ["C", "2i", 0.2414, 0.9407, 0.0321], ["C", "2i", 0.2894, 0.2232, 0.9347], ["C", "2i", 0.2862, 0.0833, 0.0459], ["C", "2i", 0.2876, 0.8887, 0.4952], ["C", "2i", 0.3358, 0.0806, 0.1707], ["C", "2i", 0.381, 0.4809, 0.3702], ["H", "2i", 0.008, 0.9046, 0.436], ["H", "2i", 0.1766, 0.0787, 0.7114], ["H", "2i", 0.1689, 0.8254, 0.905], ["H", "2i", 0.1708, 0.7164, 0.439], ["H", "2i", 0.2504, 0.3325, 0.7307], ["H", "2i", 0.2405, 0.8318, 0.1177], ["H", "2i", 0.4192, 0.1676, 0.1754], ["H", "2i", 0.4604, 0.0325, 0.3858], ["H", "2i", 0.4964, 0.543, 0.3482], ["O", "2i", 0.3501, 0.8806, 0.5984], ["N", "2i", 0.1871, 0.3355, 0.4931], ["N", "2i", 0.2857, 0.9751, 0.2722], ["N", "2i", 0.3379, 0.4041, 0.4864], ["N", "2i", 0.3534, 0.9738, 0.3836], ["S", "2i", 0.0739, 0.7028, 0.6516], ["S", "2i", 0.237, 0.477, 0.2552], ["Cl", "2i", 0.3479, 0.404, 0.9439]], "relaxed_in": "r²SCAN+rVV10", "starting_structure": "a measured one from the Crystallography Open Database"}, "ground_state": {"method": "r²SCAN+rVV10", "program": "our DFT code", "energy_above_hull_meV_per_atom": 331, "magnetic_order": "none"}, "notes_on_the_results": {"notes": ["What a shell has below the lowest energy that is counted, as in the 2s bands of N, O and F, is left out, so its count can be short. That limit may run through a band here, so the marks and centres of H 1s and N 2p may depend on it.", "The remaining notes are on the crystal's structure and ground state.", "Its volume ends 6% smaller than in the measured structure from which it began. The calculation leaves out thermal and zero-point expansion."]}, "run_times": {"this_property": ["Our DFT code, r²SCAN+rVV10 single point with density of states (56 atoms, 48 k-points, 336-point k-mesh for the density of states): 2.2 min on 16 vCPUs (AMD EPYC)."]}}